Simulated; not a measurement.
{"formula": "AgMgGaTe3", "space_group": "Cm", "property": "band gap under pressure", "method": {"name": "r²SCAN+rVV10, from cells of slightly less and more volume with the shape and atoms relaxed, at 0 K", "program": "dft", "known_error": "In our tests of r²SCAN on nine mostly stiff crystals without moments, the gap's dE/d ln V was on average 1.0 eV from the measured one and its dE/dP 7 meV per GPa, though a soft crystal's error per GPa can be many times that."}, "notes": ["The slopes leave out spin–orbit coupling, which can change them.", "The remaining notes are on the crystal's structure and ground state.", "r²SCAN+rVV10 puts Cu's and Ag's filled d levels too high, so such a compound's gap is typically 0.6 to 1.1 eV too narrow, and can close."], "structure": {"cell": {"a": 14.784, "b": 4.408, "c": 6.409, "beta": 115.9}, "sites": [["Ag", "2a", 0, 0, 0], ["Mg", "2a", 0.328, 0, 0.3292], ["Ga", "2a", 0.6594, 0, 0.6423], ["Te", "2a", 0.1619, 0, 0.8896], ["Te", "2a", 0.4988, 0, 0.2574], ["Te", "2a", 0.8239, 0, 0.5852]], "relaxed_in": "r²SCAN+rVV10", "starting_structure": "a calculated one, made by putting other elements into a structure from the Materials Project or the Crystallography Open Database and relaxing it with the learned potential PET-OMat"}, "values": {"gap_slope_with_pressure_meV_per_GPa": 53.1, "gap_slope_with_log_volume_eV": -2.35, "least_direct_gap_slope_with_log_volume_eV": -2.42, "hydrostatic_bulk_modulus_GPa": 44.3}, "ground_state": {"method": "r²SCAN+rVV10", "program": "dft", "energy_above_hull_meV_per_atom": 31, "band_gap_eV": 0.6, "band_gap_with_spin_orbit_eV": 0.55, "magnetic_order": "none"}, "notes_on_the_results": {"notes": ["With 2% less and more volume (steps of 0.02 in ln V), and the shape and atoms relaxed, the pressure changes by +0.93 and −0.84 GPa, which is a bulk modulus of 44.3 GPa. Each 1% of volume changes a by 0.31%, b by 0.39% and c by 0.28%, and the angles too.", "The r²SCAN+rVV10 gap changes by +47 meV when squeezed and by −47 meV when stretched, so dE/d ln V is −2.35 eV and dE/dP is 53.1 meV per GPa.", "The least direct gap changes by +49 meV when squeezed and by −48 meV when stretched, so its dE/d ln V is −2.42 eV and its dE/dP is 54.7 meV per GPa."]}, "run_times": {"this_property": ["r²SCAN+rVV10 relaxation in a fixed cell, 7 runs (6 atoms, 192 k-points): from 11 s (3 steps) to 24 s (5 steps) on 16 vCPUs (AMD EPYC), summing to 2.0 min.", "r²SCAN+rVV10 single point with band energies, 3 runs (6 atoms, 135 k-points, bands at 63 k-points): 38 to 39 s each on 4 vCPUs (AMD EPYC), summing to 1.9 min.", "Together these used 40 vCPU-minutes."]}}